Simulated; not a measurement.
{"formula": "Cs3PrTm2Se6", "space_group": "C2/m", "property": "relaxed structure and formation energy", "method": {"name": "r²SCAN+rVV10", "program": "our DFT code"}, "notes": ["A learned potential took the relaxation's first steps, and DFT finished it. No distortion of lower symmetry was looked for, except any that an order of spins or orbitals brings, so the crystal may be unstable against one.", "The hull is built from a list of measured and predicted phases of these elements, in the same method. Most of those were relaxed by a learned potential and then loosely by DFT, which in a few left the potential's cell as it was.", "A label such as Cs1 counts that element's sites, in the structure's order.", "The formation energy is relative to bcc Cs, double hcp Pr, hcp Tm (taken without spin, though weak 5d moments would lower that metal by about 25 meV per atom in r²SCAN with 4f frozen) and trigonal Se.", "Our list of phases has no other structure of this formula, so none was compared.", "Pr and Tm are calculated as trivalent, with their 4f electrons held in the core, so those moments and levels are left out. Their PAW files are pslibrary's, regenerated with an added f projector that was set by agreement with VASP.", "Holding 4f in the core leaves false steps in formation energy from one lanthanide to the next. The energy above the hull mostly cancels these steps. A frozen 4f shell overstates the lanthanides' contraction. In our r²SCAN tests against measured cells, insulators' volumes were typically 2% too large with Pr or Nd and 1 to 2% too small with Dy to Tm, against 0.5% too large with Y, La or Lu. Tm's empty 4f level may really lie below the conduction band, and narrow the gap.", "The gap in r²SCAN+rVV10 is usually too narrow, unless a real 4f level lies inside it."], "structure": {"cell": {"a": 7.323, "b": 12.684, "c": 8.669, "beta": 106.37}, "sites": [["Cs", "2a", 0, 0, 0], ["Cs", "4g", 0, 0.3369, 0], ["Pr", "2d", 0, 0.5, 0.5], ["Tm", "4h", 0, 0.1669, 0.5], ["Se", "4i", 0.2149, 0, 0.6861], ["Se", "8j", 0.2362, 0.3264, 0.6877]], "relaxed_in": "r²SCAN+rVV10", "before_relaxation": {"source": "a calculated one from the Alexandria database", "space_group": "C2/m", "cell": {"a": 7.433, "b": 12.873, "c": 8.742, "beta": 106.49}, "sites": [["Cs", "2a", 0, 0, 0], ["Cs", "4g", 0, 0.3359, 0], ["Pr", "2d", 0, 0.5, 0.5], ["Tm", "4h", 0, 0.1668, 0.5], ["Se", "4i", 0.2156, 0, 0.6851], ["Se", "8j", 0.2351, 0.3269, 0.6862]]}}, "values": {"formation_energy_eV_per_atom": -2.02, "energy_above_hull_meV_per_atom": 8, "band_gap_eV": 2.09, "gap_is_direct": false, "least_direct_gap_eV": 2.49, "density_g_per_cm3": 5.81, "volume_Å3_per_atom": 32.19, "magnetic_order_without_4f_moments": "none", "dimensions_of_bonding": 3, "is_polar": false, "nearest_neighbours_Å": {"Tm–Se": 2.85, "Pr–Se": 2.98, "Cs–Se": 3.51}, "neighbours": {"Cs1": "6 Se (2 at 3.51 and 4 at 3.60 Å)", "Cs2": "6 Se (2 at 3.52, 2 at 3.58 and 2 at 3.60 Å)", "Pr": "6 Se at 2.98 Å [PrSe₆ octahedron, angles 85 to 95°]", "Tm": "6 Se (4 at 2.85 and 2 at 2.86 Å) [TmSe₆ octahedron, angles 84 to 93°]", "Se1": "2 Tm at 2.85 Å, 1 Pr at 2.98 Å and 3 Cs (1 at 3.51 and 2 at 3.58 Å)", "Se2": "2 Tm at 2.85 and 2.86 Å, 1 Pr at 2.98 Å and 3 Cs (1 at 3.52 and 2 at 3.60 Å)"}, "lowest_mixture_of_other_formulas": [{"formula": "CsTmSe2", "space_group": "R-3m", "share_of_atoms": 0.667, "formation_energy_eV_per_atom": -2.029, "structure_is_by_analogy": true}, {"formula": "CsPrSe2", "space_group": "P6_3/mmc", "share_of_atoms": 0.333, "formation_energy_eV_per_atom": -2.025, "structure_is_by_analogy": true}], "energy_above_that_mixture_meV_per_atom": 8}, "notes_on_the_results": {"notes": ["Through its 6 Se, Pr shares edges with 6 Tm. Through its 6 Se, Tm shares edges with 3 Pr and 3 Tm. That count leaves out Cs.", "No moments survive from a start with parallel spins.", "The band gap is indirect, from Γ to the zone-boundary point k = (0, 1, 0). The least direct gap lies at a point near k = (0.48, 0.35, −0.49). Here k is in the reciprocal axes of the conventional cell."], "on_the_method": {"known_error": "On compounds with a large volume per atom in our tests, it missed measured formation enthalpies by 0.06 eV per atom and volumes by 1.7% on average. Its competing phases and elements may have used any of our builds. Put on one zero, their energies agreed within 0.13 meV per atom in nine of ten, but about one magnetic run in fifty ended in another state."}}, "run_times": {"relaxation_and_ground_state": ["The learned potential PET-OMat, first guess at the structure, which DFT may not use (12 atoms): 13 s on 4 vCPUs (AMD EPYC).", "Our DFT code, r²SCAN+rVV10 single point (12 atoms, 3×3×3 k-mesh, spin-polarised): 32 s on 4 vCPUs (Intel Xeon).", "Our DFT code, r²SCAN+rVV10 single point (12 atoms, 100 k-points): 12 s on 16 vCPUs (Intel Xeon).", "Our DFT code, r²SCAN+rVV10 relaxation (12 atoms, 3×3×3 k-mesh, 5 steps): 6 s on 16 vCPUs (AMD EPYC).", "Our DFT code, r²SCAN+rVV10 single point with band energies, 3 runs (12 atoms, 24 k-points): from 5 s (bands at 36 k-points) to 11 s (bands at 51 k-points) on 16 vCPUs, summing to 23 s.", "Together these used 14 vCPU-minutes."]}}